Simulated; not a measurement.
{"formula": "Mg6SeS5", "space_group": "C2/m", "property": "relaxed structure and formation energy", "method": {"name": "r²SCAN", "program": "dft", "known_error": "On compounds other than oxides and halides in our tests, it missed measured formation enthalpies by 0.06 eV per atom and volumes by 1.6% on average. Its competing phases and elements may have used one too. Put on one zero, their energies agreed within 0.13 meV per atom in nine of ten, but about one magnetic run in fifty ended in another state."}, "notes": ["A learned potential took the relaxation's first steps, and DFT finished it. No distortion of lower symmetry was looked for, except any that an order of spins or orbitals brings, so the crystal may be unstable against one.", "The hull is built from a list of measured and predicted phases of these elements, in the same method. Most of those were relaxed by a learned potential and then loosely by DFT, which in a few left the potential's cell as it was.", "A label such as Mg1 counts that element's sites, in the structure's order.", "The formation energy is relative to hcp Mg, trigonal Se and orthorhombic S₈.", "Our list of phases has no other structure of this formula, so none was compared.", "The gap in r²SCAN is typically 20 to 30% too narrow, by our tests."], "values": {"formation_energy_eV_per_atom": -1.634, "energy_above_hull_meV_per_atom": 9, "cohesive_energy_eV_per_atom": 3.93, "band_gap_eV": 3.23, "gap_is_direct": false, "least_direct_gap_eV": 3.33, "density_g_per_cm3": 2.95, "volume_Å3_per_atom": 18.09, "magnetic_order": "none", "dimensions_of_bonding": 3, "is_polar": false, "nearest_neighbours_Å": {"Mg–S": 2.57, "Mg–Se": 2.68}, "neighbours": {"Mg1": "5 S (1 at 2.57, 2 at 2.62 and 2 at 2.63 Å) and 1 Se at 2.68 Å [MgS₅Se octahedron]", "Mg2": "5 S at 2.57 to 2.64 Å and 1 Se at 2.68 Å [MgS₅Se octahedron]", "Se": "6 Mg at 2.68 Å", "S1": "6 Mg (2 at 2.57 and 4 at 2.64 Å)", "S2": "6 Mg (2 at 2.61 and 4 at 2.62 Å)", "S3": "6 Mg (2 at 2.57, 2 at 2.63 and 2 at 2.64 Å)"}, "shortest_distances_of_other_pairs_Å": {"Mg–Mg": 3.66}, "lowest_mixture_of_other_formulas": [{"formula": "MgS", "space_group": "Fm-3m", "share_of_atoms": 0.833, "formation_energy_eV_per_atom": -1.677, "structure_is_from": "the Materials Project"}, {"formula": "MgSe", "space_group": "P6_3mc", "share_of_atoms": 0.167, "formation_energy_eV_per_atom": -1.473, "structure_is_from": "the Materials Project"}], "energy_above_that_mixture_meV_per_atom": 9}, "structure": {"cell": {"a": 6.43, "b": 11.138, "c": 6.428, "beta": 109.47}, "sites": [["Mg", "4i", 0.2568, 0, 0.7463], ["Mg", "8j", 0.245, 0.3293, 0.7475], ["Se", "2a", 0, 0, 0], ["S", "2d", 0, 0.5, 0.5], ["S", "4g", 0, 0.3336, 0], ["S", "4h", 0, 0.1667, 0.5]], "relaxed_in": "r²SCAN", "before_relaxation": {"source": "a calculated one from the Alexandria database", "space_group": "C2/m", "cell": {"a": 6.461, "b": 11.2, "c": 6.459, "beta": 109.5}, "sites": [["Mg", "4i", 0.2576, 0, 0.7463], ["Mg", "8j", 0.2447, 0.3289, 0.7474], ["Se", "2a", 0, 0, 0], ["S", "2d", 0, 0.5, 0.5], ["S", "4g", 0, 0.3336, 0], ["S", "4h", 0, 0.1665, 0.5]]}}, "notes_on_the_results": {"notes": ["Through its 1 Se and 5 S, each Mg shares edges with 12 Mg, and corners with 6 Mg (Mg–S/Se–Mg 178 to 180°).", "The MgSe in the mixture lies 11 meV per atom below a measured form, which is in space group Fm-3m (COD 9008673).", "The relaxed crystal is itself among the listed phases, one from Alexandria.", "No moments survive from a start with parallel spins.", "The band gap is indirect, from Γ to the zone-boundary point k = (0, 1, 0). The least direct gap lies at the zone-boundary point k = (0, 1, 0). Here k is in the reciprocal axes of the conventional cell."]}, "run_times": {"relaxation_and_ground_state": ["The learned potential PET-MAD, first guess at the structure, which DFT may not use (12 atoms): 18 s on 4 vCPUs (AMD EPYC).", "r²SCAN single point, 2 runs (12 atoms): 7 s (36 k-points, spin-polarised) and 9 s (192 k-points) on 4 vCPUs.", "r²SCAN relaxation (12 atoms, 36 k-points, 4 steps): 12 s on 4 vCPUs (Intel Xeon Platinum 8488C).", "r²SCAN single point with band energies, 2 runs (12 atoms, 36 k-points): 9 s (bands at 46 k-points) and 16 s (bands at 118 k-points) on 4 vCPUs (Intel Xeon).", "Together these used 4.7 vCPU-minutes."]}}